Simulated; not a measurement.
{"material": "amorphous Nb₀.₈Hf₀.₂O₂.₄ on 4H-SiC", "family": "amorphous insulators on GaN and silicon carbide", "design": {"channel": "4H-SiC", "host": "Nb", "guest": "Hf", "share": 0.2, "nitrogen": 0}, "what": "one periodic stack of amorphous Nb₀.₈Hf₀.₂O₂.₄ and 4H-SiC(0001), with two interfaces", "formula": "Hf5Nb20C120H24O72Si120", "method": "Quenched from the melt with the learned potential PET-MAD, and partly relaxed in r²SCAN with the channel's inner planes held. The barriers use this stack's line-up, HSE06 edges for the channel, and dielectric-dependent PBE0 edges for the vibrating glass. The channel is two mirrored halves, whose backs are capped with hydrogen and face each other across a gap.", "check_against_measurements": {"summary": "Barriers for holes were compared with 18 photoemission values from three groups, mostly of simple oxides on GaN. A change of insulator within one group's values was 0.63 eV off, against 1.03 eV for predicting no change, but among the metal oxides alone it was hardly better than predicting no change. Barriers for electrons failed the same check (1.6 eV off, no better than no change), and oxynitrides, the interface's own dipole and the other properties are unchecked.", "properties": {"barrier for holes": {"bar": "missed, with an error in a change of 0.63 eV, where 0.5 was allowed and predicting no change gives 1.03", "least_change_taken_as_resolved": "0.65 eV"}}, "failed": {"barrier for electrons": "an error in a change of 1.63 eV, against a bar of 0.50 and 1.60 for predicting no change"}}, "known_limit": "Against 12 measured cases on GaN and SiC, ten of this method's conduction edges were within about 0.8 eV, as often high as low. MgO's was about 3 eV too low, and that of an oxide of Al and Ti 1.5 eV too high. So a change in the barrier for electrons between insulators was no better than predicting none.", "caveats": ["By our own rule, a cell is partly crystallised if its cations' strongest Bragg peak is over half a perfect crystal's. Glassy ones have 0.15 to 0.4 of it, and some lie between.", "The hybrid's gaps of these glasses can miss those of real films by about 2 eV either way. Silica's is 9.9 eV against a measured 8.9 (Afanas'ev and Stesmans, 2000), and MgO's barriers on GaN are 2.3 eV for holes and 0.1 for electrons, against a measured 1.2 and 2.8 (Supardan and colleagues, 2019)."], "quench_ps": 14.1, "partly_crystallised": false, "strongest_bragg_peak_of_the_cations": 0.382, "barriers_ev": {"electrons": -0.551, "holes": 2.552}, "r2scan_gap_at_one_k_point_ev": 1.758, "largest_force_left_ev_angstrom": 0.345, "structure_from_learned_potential": {"lattice_angstrom": [[9.228, 5.328, 0.0], [-9.228, 5.328, 0.0], [0.0, 0.0, 45.44]], "sites_fractional": [["Si", 0.0017, 0.5104, 0.6049], ["Si", 0.1684, 0.8396, 0.6044], ["Si", 0.0001, 0.0055, 0.603], ["Si", 0.1645, 0.3359, 0.6038], ["Si", 0.3372, 0.6727, 0.605], ["Si", 0.3319, 0.1679, 0.6046], ["Si", 0.4999, 0.5086, 0.6052], ["Si", 0.6701, 0.8393, 0.6011], ["Si", 0.5081, 0.0092, 0.6044], ["Si", 0.6704, 0.3392, 0.6034], ["Si", 0.8328, 0.6728, 0.6016], ["Si", 0.8334, 0.1669, 0.6], ["C", 0.17, 0.6725, 0.5908], ["C", 0.3373, 0.0038, 0.5905], ["C", 0.1676, 0.1709, 0.5895], ["C", 0.3318, 0.5033, 0.5905], ["C", 0.5018, 0.8391, 0.5897], ["C", 0.5007, 0.3384, 0.5918], ["C", 0.6662, 0.6702, 0.5887], ["C", 0.8356, 0.0024, 0.5875], ["C", 0.669, 0.1729, 0.5884], ["C", 0.8347, 0.5054, 0.5894], ["C", 0.0018, 0.839, 0.5894], ["C", 0.9999, 0.3402, 0.5901], ["Si", 0.1675, 0.6676, 0.5485], ["Si", 0.334, 0.0004, 0.5484], ["Si", 0.167, 0.1674, 0.548], ["Si", 0.3329, 0.5005, 0.5485], ["Si", 0.4996, 0.8343, 0.548], ["Si", 0.4998, 0.3343, 0.5488], ["Si", 0.6662, 0.6668, 0.5475], ["Si", 0.8338, 0.9999, 0.5467], ["Si", 0.6665, 0.1676, 0.5473], ["Si", 0.8336, 0.5005, 0.5478], ["Si", 0.0006, 0.8346, 0.5478], ["Si", 0.0004, 0.3354, 0.548], ["C", 0.1667, 0.5, 0.5339], ["C", 0.3333, 0.8333, 0.5339], ["C", 0.1667, 1.0, 0.5339], ["C", 0.3333, 0.3333, 0.5339], ["C", 0.5, 0.6667, 0.5339], ["C", 0.5, 0.1667, 0.5339], ["C", 0.6667, 0.5, 0.5339], ["C", 0.8333, 0.8333, 0.5339], ["C", 0.6667, 1.0, 0.5339], ["C", 0.8333, 0.3333, 0.5339], ["C", 0.0, 0.6667, 0.5339], ["C", 0.0, 0.1667, 0.5339], ["Si", 0.1667, 0.5, 0.4923], ["Si", 0.3333, 0.8333, 0.4923], ["Si", 0.1667, 1.0, 0.4923], ["Si", 0.3333, 0.3333, 0.4923], ["Si", 0.5, 0.6667, 0.4923], ["Si", 0.5, 0.1667, 0.4923], ["Si", 0.6667, 0.5, 0.4923], ["Si", 0.8333, 0.8333, 0.4923], ["Si", 0.6667, 1.0, 0.4923], ["Si", 0.8333, 0.3333, 0.4923], ["Si", 0.0, 0.6667, 0.4923], ["Si", 0.0, 0.1667, 0.4923], ["C", 0.1667, 0.6667, 0.4784], ["C", 0.3333, 0.0, 0.4784], ["C", 0.1667, 0.1667, 0.4784], ["C", 0.3333, 0.5, 0.4784], ["C", 0.5, 0.8333, 0.4784], ["C", 0.5, 0.3333, 0.4784], ["C", 0.6667, 0.6667, 0.4784], ["C", 0.8333, 0.0, 0.4784], ["C", 0.6667, 0.1667, 0.4784], ["C", 0.8333, 0.5, 0.4784], ["C", 0.0, 0.8333, 0.4784], ["C", 0.0, 0.3333, 0.4784], ["Si", 0.1667, 0.6667, 0.4368], ["Si", 0.3333, 0.0, 0.4368], ["Si", 0.1667, 0.1667, 0.4368], ["Si", 0.3333, 0.5, 0.4368], ["Si", 0.5, 0.8333, 0.4368], ["Si", 0.5, 0.3333, 0.4368], ["Si", 0.6667, 0.6667, 0.4368], ["Si", 0.8333, 0.0, 0.4368], ["Si", 0.6667, 0.1667, 0.4368], ["Si", 0.8333, 0.5, 0.4368], ["Si", 0.0, 0.8333, 0.4368], ["Si", 0.0, 0.3333, 0.4368], ["C", 1.0, 0.5, 0.4231], ["C", 0.1667, 0.8333, 0.4231], ["C", 0.0, 0.0, 0.4231], ["C", 0.1667, 0.3333, 0.4231], ["C", 0.3333, 0.6667, 0.4231], ["C", 0.3333, 0.1667, 0.4231], ["C", 0.5, 0.5, 0.4231], ["C", 0.6667, 0.8333, 0.4231], ["C", 0.5, 1.0, 0.4231], ["C", 0.6667, 0.3333, 0.4231], ["C", 0.8333, 0.6667, 0.4231], ["C", 0.8333, 0.1667, 0.4231], ["Si", 1.0, 0.5, 0.3814], ["Si", 0.1667, 0.8333, 0.3814], ["Si", 0.0, 0.0, 0.3814], ["Si", 0.1667, 0.3333, 0.3814], ["Si", 0.3333, 0.6667, 0.3814], ["Si", 0.3333, 0.1667, 0.3814], ["Si", 0.5, 0.5, 0.3814], ["Si", 0.6667, 0.8333, 0.3814], ["Si", 0.5, 1.0, 0.3814], ["Si", 0.6667, 0.3333, 0.3814], ["Si", 0.8333, 0.6667, 0.3814], ["Si", 0.8333, 0.1667, 0.3814], ["C", 0.1667, 0.6667, 0.3676], ["C", 0.3333, 0.0, 0.3676], ["C", 0.1667, 0.1667, 0.3676], ["C", 0.3333, 0.5, 0.3676], ["C", 0.5, 0.8333, 0.3676], ["C", 0.5, 0.3333, 0.3676], ["C", 0.6667, 0.6667, 0.3676], ["C", 0.8333, 0.0, 0.3676], ["C", 0.6667, 0.1667, 0.3676], ["C", 0.8333, 0.5, 0.3676], ["C", 0.0, 0.8333, 0.3676], ["C", 0.0, 0.3333, 0.3676], ["H", 0.1667, 0.6667, 0.344], ["H", 0.3333, 0.0, 0.344], ["H", 0.1667, 0.1667, 0.344], ["H", 0.3333, 0.5, 0.344], ["H", 0.5, 0.8333, 0.344], ["H", 0.5, 0.3333, 0.344], ["H", 0.6667, 0.6667, 0.344], ["H", 0.8333, 0.0, 0.344], ["H", 0.6667, 0.1667, 0.344], ["H", 0.8333, 0.5, 0.344], ["H", 0.0, 0.8333, 0.344], ["H", 0.0, 0.3333, 0.344], ["Si", 0.9972, 0.5025, 0.9985], ["Si", 0.1672, 0.8422, 0.9972], ["Si", 0.9989, 0.0015, 0.0007], ["Si", 0.1692, 0.3397, 0.0015], ["Si", 0.3348, 0.6658, 0.0002], ["Si", 0.3398, 0.1712, 0.0015], ["Si", 0.4998, 0.5008, 0.9999], ["Si", 0.6649, 0.8307, 0.001], ["Si", 0.5007, 0.9954, 0.9994], ["Si", 0.6641, 0.3321, 0.0009], ["Si", 0.8287, 0.6666, 0.9993], ["Si", 0.8346, 0.1687, 0.9975], ["C", 0.1665, 0.6708, 0.0116], ["C", 0.3359, 0.0014, 0.0134], ["C", 0.1685, 0.1687, 0.0138], ["C", 0.3357, 0.5021, 0.0151], ["C", 0.4996, 0.8322, 0.0148], ["C", 0.5016, 0.3365, 0.0149], ["C", 0.665, 0.666, 0.0146], ["C", 0.8324, 0.002, 0.013], ["C", 0.6673, 0.1654, 0.0128], ["C", 0.8313, 0.5004, 0.0135], ["C", 0.9983, 0.8336, 0.0131], ["C", 0.9981, 0.335, 0.0131], ["Si", 0.1665, 0.6678, 0.0543], ["Si", 0.3337, 0.9996, 0.055], ["Si", 0.1671, 0.167, 0.0554], ["Si", 0.3342, 0.5008, 0.0558], ["Si", 0.4997, 0.833, 0.0556], ["Si", 0.5004, 0.3341, 0.0558], ["Si", 0.6662, 0.6664, 0.0555], ["Si", 0.8331, 0.0006, 0.055], ["Si", 0.667, 0.1662, 0.0549], ["Si", 0.8331, 0.5003, 0.0551], ["Si", 0.9997, 0.833, 0.0549], ["Si", 0.999, 0.3336, 0.0549], ["C", 0.1667, 0.5, 0.0691], ["C", 0.3333, 0.8333, 0.0691], ["C", 0.1667, 1.0, 0.0691], ["C", 0.3333, 0.3333, 0.0691], ["C", 0.5, 0.6667, 0.0691], ["C", 0.5, 0.1667, 0.0691], ["C", 0.6667, 0.5, 0.0691], ["C", 0.8333, 0.8333, 0.0691], ["C", 0.6667, 1.0, 0.0691], ["C", 0.8333, 0.3333, 0.0691], ["C", 0.0, 0.6667, 0.0691], ["C", 0.0, 0.1667, 0.0691], ["Si", 0.1667, 0.5, 0.1108], ["Si", 0.3333, 0.8333, 0.1108], ["Si", 0.1667, 1.0, 0.1108], ["Si", 0.3333, 0.3333, 0.1108], ["Si", 0.5, 0.6667, 0.1108], ["Si", 0.5, 0.1667, 0.1108], ["Si", 0.6667, 0.5, 0.1108], ["Si", 0.8333, 0.8333, 0.1108], ["Si", 0.6667, 1.0, 0.1108], ["Si", 0.8333, 0.3333, 0.1108], ["Si", 0.0, 0.6667, 0.1108], ["Si", 0.0, 0.1667, 0.1108], ["C", 0.1667, 0.6667, 0.1247], ["C", 0.3333, 0.0, 0.1247], ["C", 0.1667, 0.1667, 0.1247], ["C", 0.3333, 0.5, 0.1247], ["C", 0.5, 0.8333, 0.1247], ["C", 0.5, 0.3333, 0.1247], ["C", 0.6667, 0.6667, 0.1247], ["C", 0.8333, 0.0, 0.1247], ["C", 0.6667, 0.1667, 0.1247], ["C", 0.8333, 0.5, 0.1247], ["C", 0.0, 0.8333, 0.1247], ["C", 0.0, 0.3333, 0.1247], ["Si", 0.1667, 0.6667, 0.1662], ["Si", 0.3333, 0.0, 0.1662], ["Si", 0.1667, 0.1667, 0.1662], ["Si", 0.3333, 0.5, 0.1662], ["Si", 0.5, 0.8333, 0.1662], ["Si", 0.5, 0.3333, 0.1662], ["Si", 0.6667, 0.6667, 0.1662], ["Si", 0.8333, 0.0, 0.1662], ["Si", 0.6667, 0.1667, 0.1662], ["Si", 0.8333, 0.5, 0.1662], ["Si", 0.0, 0.8333, 0.1662], ["Si", 0.0, 0.3333, 0.1662], ["C", 1.0, 0.5, 0.18], ["C", 0.1667, 0.8333, 0.18], ["C", 0.0, 0.0, 0.18], ["C", 0.1667, 0.3333, 0.18], ["C", 0.3333, 0.6667, 0.18], ["C", 0.3333, 0.1667, 0.18], ["C", 0.5, 0.5, 0.18], ["C", 0.6667, 0.8333, 0.18], ["C", 0.5, 1.0, 0.18], ["C", 0.6667, 0.3333, 0.18], ["C", 0.8333, 0.6667, 0.18], ["C", 0.8333, 0.1667, 0.18], ["Si", 1.0, 0.5, 0.2216], ["Si", 0.1667, 0.8333, 0.2216], ["Si", 0.0, 0.0, 0.2216], ["Si", 0.1667, 0.3333, 0.2216], ["Si", 0.3333, 0.6667, 0.2216], ["Si", 0.3333, 0.1667, 0.2216], ["Si", 0.5, 0.5, 0.2216], ["Si", 0.6667, 0.8333, 0.2216], ["Si", 0.5, 1.0, 0.2216], ["Si", 0.6667, 0.3333, 0.2216], ["Si", 0.8333, 0.6667, 0.2216], ["Si", 0.8333, 0.1667, 0.2216], ["C", 0.1667, 0.6667, 0.2355], ["C", 0.3333, 0.0, 0.2355], ["C", 0.1667, 0.1667, 0.2355], ["C", 0.3333, 0.5, 0.2355], ["C", 0.5, 0.8333, 0.2355], ["C", 0.5, 0.3333, 0.2355], ["C", 0.6667, 0.6667, 0.2355], ["C", 0.8333, 0.0, 0.2355], ["C", 0.6667, 0.1667, 0.2355], ["C", 0.8333, 0.5, 0.2355], ["C", 0.0, 0.8333, 0.2355], ["C", 0.0, 0.3333, 0.2355], ["H", 0.1667, 0.6667, 0.2591], ["H", 0.3333, 0.0, 0.2591], ["H", 0.1667, 0.1667, 0.2591], ["H", 0.3333, 0.5, 0.2591], ["H", 0.5, 0.8333, 0.2591], ["H", 0.5, 0.3333, 0.2591], ["H", 0.6667, 0.6667, 0.2591], ["H", 0.8333, 0.0, 0.2591], ["H", 0.6667, 0.1667, 0.2591], ["H", 0.8333, 0.5, 0.2591], ["H", 0.0, 0.8333, 0.2591], ["H", 0.0, 0.3333, 0.2591], ["Nb", 0.2127, 0.9754, 0.8298], ["O", 0.1688, 0.8798, 0.9622], ["Nb", 0.5286, 0.2438, 0.9304], ["O", 0.3545, 0.18, 0.9651], ["O", 0.9984, 0.5366, 0.6408], ["O", 0.311, 0.914, 0.8597], ["Nb", 0.6955, 0.0075, 0.7197], ["O", 0.7159, 0.5039, 0.7544], ["O", 0.1766, 0.8127, 0.8077], ["O", 0.4741, 0.4233, 0.8234], ["O", 0.0798, 0.2532, 0.7793], ["O", 0.3611, 0.6856, 0.6412], ["O", 0.3583, 0.8113, 0.9132], ["O", 0.0937, 0.9516, 0.9045], ["O", 0.1652, 0.5175, 0.9215], ["Nb", 0.6496, 0.6465, 0.8345], ["O", 0.258, 0.4051, 0.8855], ["O", 0.304, 0.5139, 0.7909], ["O", 0.2097, 0.3086, 0.8363], ["O", 0.6888, 0.3365, 0.6402], ["O", 0.3275, 0.0189, 0.6945], ["O", 0.4992, 0.495, 0.9638], ["O", 0.4988, 0.3472, 0.7047], ["O", 0.0095, 0.0167, 0.9646], ["O", 0.3431, 0.1729, 0.8595], ["O", 0.6303, 0.6553, 0.6895], ["O", 0.0076, 0.4751, 0.7789], ["Hf", 0.8075, 0.1497, 0.9179], ["O", 0.0678, 0.698, 0.8978], ["O", 0.8073, 0.6618, 0.964], ["Hf", 0.1833, 0.6276, 0.7987], ["O", 0.1821, 0.3679, 0.9666], ["O", 0.5043, 0.5762, 0.7421], ["O", 0.6733, 0.8436, 0.6377], ["O", 0.3532, 0.0654, 0.9184], ["O", 0.1544, 0.8424, 0.6402], ["Nb", 0.9146, 0.9192, 0.8814], ["O", 0.6372, 0.1339, 0.7003], ["O", 0.4317, 0.3254, 0.7732], ["O", 0.8081, 0.535, 0.6938], ["O", 0.8244, 0.141, 0.6358], ["O", 0.7589, 0.4846, 0.9174], ["O", 0.9309, 0.3447, 0.8945], ["O", 0.3405, 0.7449, 0.7684], ["O", 0.5736, 0.5533, 0.8703], ["O", 0.8406, 0.0227, 0.6974], ["O", 0.9062, 0.2794, 0.6789], ["O", 0.5047, 0.5411, 0.64], ["Nb", 0.9438, 0.6521, 0.6665], ["O", 0.2333, 0.1135, 0.8031], ["O", 0.6549, 0.8208, 0.9651], ["Nb", 0.4879, 0.6997, 0.7678], ["O", 0.5445, 0.8467, 0.6944], ["O", 0.5046, 0.9725, 0.9635], ["Nb", 0.1718, 0.0611, 0.9402], ["O", 0.8019, 0.7827, 0.9083], ["Nb", 0.7086, 0.1964, 0.6624], ["Nb", 0.001, 0.1714, 0.6661], ["O", 0.3522, 0.6627, 0.9645], ["Nb", 0.6298, 0.4072, 0.7881], ["O", 0.0449, 0.9227, 0.8493], ["Hf", 0.9609, 0.5179, 0.9204], ["Nb", 0.2728, 0.3196, 0.7948], ["Hf", 0.0674, 0.3586, 0.8583], ["O", 0.142, 0.5439, 0.8395], ["Nb", 0.6275, 0.5145, 0.7157], ["O", 0.8026, 0.1563, 0.7524], ["O", 0.7032, 0.2892, 0.7933], ["Nb", 0.2436, 0.874, 0.8973], ["O", 0.838, 0.1715, 0.961], ["O", 0.7738, 0.8304, 0.8504], ["O", 0.7526, 0.5741, 0.8147], ["O", 0.2016, 0.2334, 0.9267], ["O", 0.8324, 0.6762, 0.638], ["O", 0.5458, 0.0395, 0.6401], ["Nb", 0.2882, 0.4602, 0.9315], ["O", 0.4792, 0.3675, 0.91], ["O", 0.932, 0.0988, 0.8886], ["Nb", 0.3874, 0.3587, 0.8643], ["O", 0.9954, 0.0187, 0.6391], ["Nb", 0.5335, 0.7184, 0.6638], ["O", 0.6393, 0.8722, 0.7522], ["Nb", 0.5124, 0.8209, 0.9377], ["O", 0.1375, 0.3172, 0.6398], ["O", 0.0324, 0.8215, 0.6878], ["O", 0.3153, 0.1474, 0.64], ["O", 0.4827, 0.6351, 0.9203], ["O", 0.5661, 0.7129, 0.8065], ["O", 0.1306, 0.1431, 0.6881], ["Hf", 0.6655, 0.5969, 0.9307], ["O", 0.6452, 0.1901, 0.9113], ["O", 0.6593, 0.9447, 0.9122], ["Nb", 0.9099, 0.2742, 0.7845], ["O", 0.9181, 0.2512, 0.8258], ["Nb", 0.1991, 0.0106, 0.6715], ["O", 0.6427, 0.3169, 0.9651], ["O", 0.981, 0.5042, 0.9631]]}, "structure_after_r2scan": {"lattice_angstrom": [[9.228, 5.328, 0.0], [-9.228, 5.328, 0.0], [0.0, 0.0, 45.44]], "sites_fractional": [["Si", 0.0014, 0.506, 0.6044], ["Si", 0.167, 0.8351, 0.6042], ["Si", 0.9986, 0.0013, 0.6027], ["Si", 0.1624, 0.3309, 0.6036], ["Si", 0.3362, 0.6672, 0.6045], ["Si", 0.3302, 0.1633, 0.6044], ["Si", 0.4979, 0.5003, 0.6036], ["Si", 0.6679, 0.8335, 0.6013], ["Si", 0.506, 0.0044, 0.6041], ["Si", 0.67, 0.3338, 0.6035], ["Si", 0.8318, 0.668, 0.6016], ["Si", 0.8307, 0.1628, 0.6002], ["C", 0.1697, 0.669, 0.5906], ["C", 0.3356, 0.9998, 0.5904], ["C", 0.1665, 0.1672, 0.5894], ["C", 0.33, 0.498, 0.59], ["C", 0.5008, 0.8351, 0.5898], ["C", 0.5, 0.3324, 0.5914], ["C", 0.6651, 0.6657, 0.5886], ["C", 0.8333, 0.9984, 0.5878], ["C", 0.6673, 0.1684, 0.5882], ["C", 0.8337, 0.5014, 0.5894], ["C", 0.0004, 0.835, 0.5894], ["C", 0.9982, 0.3357, 0.5901], ["Si", 0.1675, 0.6671, 0.5484], ["Si", 0.3338, 0.9996, 0.5484], ["Si", 0.1668, 0.1668, 0.5479], ["Si", 0.3322, 0.4993, 0.5482], ["Si", 0.4996, 0.8337, 0.548], ["Si", 0.4998, 0.333, 0.5485], ["Si", 0.6662, 0.6662, 0.5474], ["Si", 0.8333, 0.9992, 0.5469], ["Si", 0.6663, 0.1669, 0.5472], ["Si", 0.8333, 0.4998, 0.5478], ["Si", 0.0003, 0.834, 0.5478], ["Si", 0.9999, 0.3345, 0.548], ["C", 0.1667, 0.5, 0.5339], ["C", 0.3333, 0.8333, 0.5339], ["C", 0.1667, 1.0, 0.5339], ["C", 0.3333, 0.3333, 0.5339], ["C", 0.5, 0.6667, 0.5339], ["C", 0.5, 0.1667, 0.5339], ["C", 0.6667, 0.5, 0.5339], ["C", 0.8333, 0.8333, 0.5339], ["C", 0.6667, 1.0, 0.5339], ["C", 0.8333, 0.3333, 0.5339], ["C", 0.0, 0.6667, 0.5339], ["C", 0.0, 0.1667, 0.5339], ["Si", 0.1667, 0.5, 0.4923], ["Si", 0.3333, 0.8333, 0.4923], ["Si", 0.1667, 1.0, 0.4923], ["Si", 0.3333, 0.3333, 0.4923], ["Si", 0.5, 0.6667, 0.4923], ["Si", 0.5, 0.1667, 0.4923], ["Si", 0.6667, 0.5, 0.4923], ["Si", 0.8333, 0.8333, 0.4923], ["Si", 0.6667, 1.0, 0.4923], ["Si", 0.8333, 0.3333, 0.4923], ["Si", 0.0, 0.6667, 0.4923], ["Si", 0.0, 0.1667, 0.4923], ["C", 0.1667, 0.6667, 0.4784], ["C", 0.3333, 0.0, 0.4784], ["C", 0.1667, 0.1667, 0.4784], ["C", 0.3333, 0.5, 0.4784], ["C", 0.5, 0.8333, 0.4784], ["C", 0.5, 0.3333, 0.4784], ["C", 0.6667, 0.6667, 0.4784], ["C", 0.8333, 0.0, 0.4784], ["C", 0.6667, 0.1667, 0.4784], ["C", 0.8333, 0.5, 0.4784], ["C", 0.0, 0.8333, 0.4784], ["C", 0.0, 0.3333, 0.4784], ["Si", 0.1667, 0.6667, 0.4368], ["Si", 0.3333, 0.0, 0.4368], ["Si", 0.1667, 0.1667, 0.4368], ["Si", 0.3333, 0.5, 0.4368], ["Si", 0.5, 0.8333, 0.4368], ["Si", 0.5, 0.3333, 0.4368], ["Si", 0.6667, 0.6667, 0.4368], ["Si", 0.8333, 0.0, 0.4368], ["Si", 0.6667, 0.1667, 0.4368], ["Si", 0.8333, 0.5, 0.4368], ["Si", 0.0, 0.8333, 0.4368], ["Si", 0.0, 0.3333, 0.4368], ["C", 1.0, 0.5, 0.4231], ["C", 0.1667, 0.8333, 0.4231], ["C", 0.0, 0.0, 0.4231], ["C", 0.1667, 0.3333, 0.4231], ["C", 0.3333, 0.6667, 0.4231], ["C", 0.3333, 0.1667, 0.4231], ["C", 0.5, 0.5, 0.4231], ["C", 0.6667, 0.8333, 0.4231], ["C", 0.5, 1.0, 0.4231], ["C", 0.6667, 0.3333, 0.4231], ["C", 0.8333, 0.6667, 0.4231], ["C", 0.8333, 0.1667, 0.4231], ["Si", 1.0, 0.5, 0.3814], ["Si", 0.1667, 0.8333, 0.3814], ["Si", 0.0, 0.0, 0.3814], ["Si", 0.1667, 0.3333, 0.3814], ["Si", 0.3333, 0.6667, 0.3814], ["Si", 0.3333, 0.1667, 0.3814], ["Si", 0.5, 0.5, 0.3814], ["Si", 0.6667, 0.8333, 0.3814], ["Si", 0.5, 1.0, 0.3814], ["Si", 0.6667, 0.3333, 0.3814], ["Si", 0.8333, 0.6667, 0.3814], ["Si", 0.8333, 0.1667, 0.3814], ["C", 0.1667, 0.6667, 0.3676], ["C", 0.3333, 0.0, 0.3676], ["C", 0.1667, 0.1667, 0.3676], ["C", 0.3333, 0.5, 0.3676], ["C", 0.5, 0.8333, 0.3676], ["C", 0.5, 0.3333, 0.3676], ["C", 0.6667, 0.6667, 0.3676], ["C", 0.8333, 0.0, 0.3676], ["C", 0.6667, 0.1667, 0.3676], ["C", 0.8333, 0.5, 0.3676], ["C", 0.0, 0.8333, 0.3676], ["C", 0.0, 0.3333, 0.3676], ["H", 0.1667, 0.6667, 0.344], ["H", 0.3333, 0.0, 0.344], ["H", 0.1667, 0.1667, 0.344], ["H", 0.3333, 0.5, 0.344], ["H", 0.5, 0.8333, 0.344], ["H", 0.5, 0.3333, 0.344], ["H", 0.6667, 0.6667, 0.344], ["H", 0.8333, 0.0, 0.344], ["H", 0.6667, 0.1667, 0.344], ["H", 0.8333, 0.5, 0.344], ["H", 0.0, 0.8333, 0.344], ["H", 0.0, 0.3333, 0.344], ["Si", 0.0018, 0.5008, 0.998], ["Si", 0.1656, 0.8363, 1.0], ["Si", 0.9983, 0.9987, 0.001], ["Si", 0.1703, 0.3357, 0.001], ["Si", 0.3374, 0.6722, 0.9994], ["Si", 0.3347, 0.1659, 0.0018], ["Si", 0.4964, 0.4971, 0.9997], ["Si", 0.6632, 0.8308, 0.0002], ["Si", 0.5017, 0.0047, 0.0001], ["Si", 0.6665, 0.335, 0.0005], ["Si", 0.8284, 0.6638, 0.9995], ["Si", 0.8354, 0.1664, 0.9976], ["C", 0.1673, 0.6684, 0.0122], ["C", 0.3337, 0.9994, 0.0146], ["C", 0.1666, 0.1663, 0.0142], ["C", 0.3345, 0.5038, 0.0139], ["C", 0.501, 0.8375, 0.0139], ["C", 0.5, 0.3337, 0.0144], ["C", 0.6634, 0.6646, 0.0137], ["C", 0.8318, 0.9995, 0.0128], ["C", 0.6707, 0.1696, 0.0131], ["C", 0.835, 0.5003, 0.013], ["C", 0.9964, 0.831, 0.0137], ["C", 0.0004, 0.3333, 0.0124], ["Si", 0.1668, 0.6669, 0.0546], ["Si", 0.3334, 0.9995, 0.0557], ["Si", 0.1666, 0.1664, 0.0556], ["Si", 0.3339, 0.5012, 0.0553], ["Si", 0.5, 0.8341, 0.0553], ["Si", 0.5, 0.3335, 0.0557], ["Si", 0.6658, 0.666, 0.0552], ["Si", 0.8327, 1.0, 0.055], ["Si", 0.6679, 0.1672, 0.055], ["Si", 0.8339, 0.5, 0.0549], ["Si", 0.999, 0.8324, 0.0553], ["Si", 0.9995, 0.3331, 0.0547], ["C", 0.1667, 0.5, 0.0691], ["C", 0.3333, 0.8333, 0.0691], ["C", 0.1667, 1.0, 0.0691], ["C", 0.3333, 0.3333, 0.0691], ["C", 0.5, 0.6667, 0.0691], ["C", 0.5, 0.1667, 0.0691], ["C", 0.6667, 0.5, 0.0691], ["C", 0.8333, 0.8333, 0.0691], ["C", 0.6667, 1.0, 0.0691], ["C", 0.8333, 0.3333, 0.0691], ["C", 0.0, 0.6667, 0.0691], ["C", 0.0, 0.1667, 0.0691], ["Si", 0.1667, 0.5, 0.1108], ["Si", 0.3333, 0.8333, 0.1108], ["Si", 0.1667, 1.0, 0.1108], ["Si", 0.3333, 0.3333, 0.1108], ["Si", 0.5, 0.6667, 0.1108], ["Si", 0.5, 0.1667, 0.1108], ["Si", 0.6667, 0.5, 0.1108], ["Si", 0.8333, 0.8333, 0.1108], ["Si", 0.6667, 1.0, 0.1108], ["Si", 0.8333, 0.3333, 0.1108], ["Si", 0.0, 0.6667, 0.1108], ["Si", 0.0, 0.1667, 0.1108], ["C", 0.1667, 0.6667, 0.1247], ["C", 0.3333, 0.0, 0.1247], ["C", 0.1667, 0.1667, 0.1247], ["C", 0.3333, 0.5, 0.1247], ["C", 0.5, 0.8333, 0.1247], ["C", 0.5, 0.3333, 0.1247], ["C", 0.6667, 0.6667, 0.1247], ["C", 0.8333, 0.0, 0.1247], ["C", 0.6667, 0.1667, 0.1247], ["C", 0.8333, 0.5, 0.1247], ["C", 0.0, 0.8333, 0.1247], ["C", 0.0, 0.3333, 0.1247], ["Si", 0.1667, 0.6667, 0.1662], ["Si", 0.3333, 0.0, 0.1662], ["Si", 0.1667, 0.1667, 0.1662], ["Si", 0.3333, 0.5, 0.1662], ["Si", 0.5, 0.8333, 0.1662], ["Si", 0.5, 0.3333, 0.1662], ["Si", 0.6667, 0.6667, 0.1662], ["Si", 0.8333, 0.0, 0.1662], ["Si", 0.6667, 0.1667, 0.1662], ["Si", 0.8333, 0.5, 0.1662], ["Si", 0.0, 0.8333, 0.1662], ["Si", 0.0, 0.3333, 0.1662], ["C", 1.0, 0.5, 0.18], ["C", 0.1667, 0.8333, 0.18], ["C", 0.0, 0.0, 0.18], ["C", 0.1667, 0.3333, 0.18], ["C", 0.3333, 0.6667, 0.18], ["C", 0.3333, 0.1667, 0.18], ["C", 0.5, 0.5, 0.18], ["C", 0.6667, 0.8333, 0.18], ["C", 0.5, 1.0, 0.18], ["C", 0.6667, 0.3333, 0.18], ["C", 0.8333, 0.6667, 0.18], ["C", 0.8333, 0.1667, 0.18], ["Si", 1.0, 0.5, 0.2216], ["Si", 0.1667, 0.8333, 0.2216], ["Si", 0.0, 0.0, 0.2216], ["Si", 0.1667, 0.3333, 0.2216], ["Si", 0.3333, 0.6667, 0.2216], ["Si", 0.3333, 0.1667, 0.2216], ["Si", 0.5, 0.5, 0.2216], ["Si", 0.6667, 0.8333, 0.2216], ["Si", 0.5, 1.0, 0.2216], ["Si", 0.6667, 0.3333, 0.2216], ["Si", 0.8333, 0.6667, 0.2216], ["Si", 0.8333, 0.1667, 0.2216], ["C", 0.1667, 0.6667, 0.2355], ["C", 0.3333, 0.0, 0.2355], ["C", 0.1667, 0.1667, 0.2355], ["C", 0.3333, 0.5, 0.2355], ["C", 0.5, 0.8333, 0.2355], ["C", 0.5, 0.3333, 0.2355], ["C", 0.6667, 0.6667, 0.2355], ["C", 0.8333, 0.0, 0.2355], ["C", 0.6667, 0.1667, 0.2355], ["C", 0.8333, 0.5, 0.2355], ["C", 0.0, 0.8333, 0.2355], ["C", 0.0, 0.3333, 0.2355], ["H", 0.1667, 0.6667, 0.2591], ["H", 0.3333, 0.0, 0.2591], ["H", 0.1667, 0.1667, 0.2591], ["H", 0.3333, 0.5, 0.2591], ["H", 0.5, 0.8333, 0.2591], ["H", 0.5, 0.3333, 0.2591], ["H", 0.6667, 0.6667, 0.2591], ["H", 0.8333, 0.0, 0.2591], ["H", 0.6667, 0.1667, 0.2591], ["H", 0.8333, 0.5, 0.2591], ["H", 0.0, 0.8333, 0.2591], ["H", 0.0, 0.3333, 0.2591], ["Nb", 0.1851, 0.8694, 0.8231], ["O", 0.1635, 0.8607, 0.9644], ["Nb", 0.5251, 0.1795, 0.9362], ["O", 0.3388, 0.1584, 0.9655], ["O", 0.002, 0.5317, 0.6403], ["O", 0.3233, 0.8675, 0.8492], ["Nb", 0.6805, 0.957, 0.7172], ["O", 0.698, 0.4276, 0.7502], ["O", 0.1279, 0.7035, 0.8016], ["O", 0.4633, 0.3369, 0.8191], ["O", 0.0653, 0.1621, 0.7779], ["O", 0.3602, 0.6711, 0.6405], ["O", 0.3957, 0.821, 0.9062], ["O", 0.087, 0.9068, 0.9047], ["O", 0.2147, 0.4932, 0.9199], ["Nb", 0.6533, 0.5779, 0.8316], ["O", 0.2657, 0.3506, 0.8813], ["O", 0.2915, 0.4261, 0.7874], ["O", 0.2006, 0.2234, 0.8342], ["O", 0.6902, 0.3264, 0.64], ["O", 0.3241, 0.0151, 0.6947], ["O", 0.486, 0.4814, 0.9635], ["O", 0.5317, 0.3141, 0.6941], ["O", 0.0089, 0.0019, 0.9646], ["O", 0.346, 0.1103, 0.8679], ["O", 0.6209, 0.6218, 0.6893], ["O", 0.9987, 0.3856, 0.7755], ["Hf", 0.8159, 0.118, 0.9184], ["O", 0.117, 0.6825, 0.8959], ["O", 0.8067, 0.6484, 0.964], ["Hf", 0.1694, 0.5368, 0.796], ["O", 0.1912, 0.3429, 0.9656], ["O", 0.4913, 0.5004, 0.7398], ["O", 0.6677, 0.8264, 0.6379], ["O", 0.343, 0.0243, 0.9201], ["O", 0.1521, 0.8348, 0.6402], ["Nb", 0.9139, 0.8636, 0.88], ["O", 0.6324, 0.0961, 0.7006], ["O", 0.4139, 0.2393, 0.7688], ["O", 0.8266, 0.5311, 0.6933], ["O", 0.8179, 0.136, 0.6361], ["O", 0.8207, 0.486, 0.9143], ["O", 0.9578, 0.3074, 0.8951], ["O", 0.3324, 0.6686, 0.7682], ["O", 0.5697, 0.4744, 0.8662], ["O", 0.8264, 0.9912, 0.693], ["O", 0.8989, 0.2628, 0.6803], ["O", 0.4999, 0.5201, 0.639], ["Nb", 0.954, 0.6537, 0.6651], ["O", 0.2256, 0.0281, 0.8013], ["O", 0.6475, 0.8197, 0.9643], ["Nb", 0.4846, 0.6313, 0.765], ["O", 0.5227, 0.8052, 0.6943], ["O", 0.5112, 0.0277, 0.9641], ["Nb", 0.162, 0.0157, 0.9408], ["O", 0.7928, 0.7314, 0.9057], ["Nb", 0.699, 0.1817, 0.6634], ["Nb", 0.9967, 0.1637, 0.6658], ["O", 0.3613, 0.6897, 0.9633], ["Nb", 0.6153, 0.3295, 0.7843], ["O", 0.0523, 0.8461, 0.8514], ["Hf", 0.0106, 0.4989, 0.9188], ["Nb", 0.2654, 0.2368, 0.792], ["Hf", 0.0649, 0.281, 0.858], ["O", 0.1378, 0.4632, 0.837], ["Nb", 0.6328, 0.4754, 0.7118], ["O", 0.7841, 0.0758, 0.7527], ["O", 0.6892, 0.2149, 0.7904], ["Nb", 0.2683, 0.8688, 0.8898], ["O", 0.8405, 0.161, 0.961], ["O", 0.7859, 0.7591, 0.8464], ["O", 0.7445, 0.499, 0.8105], ["O", 0.1919, 0.1903, 0.9238], ["O", 0.8321, 0.67, 0.6381], ["O", 0.5404, 0.0311, 0.6401], ["Nb", 0.3078, 0.3991, 0.9312], ["O", 0.4946, 0.3302, 0.9175], ["O", 0.93, 0.0467, 0.8844], ["Nb", 0.3803, 0.2887, 0.8607], ["O", 0.9928, 0.0123, 0.6389], ["Nb", 0.5276, 0.6883, 0.6625], ["O", 0.6244, 0.7986, 0.7475], ["Nb", 0.5095, 0.7649, 0.9324], ["O", 0.1335, 0.3102, 0.6397], ["O", 0.0316, 0.8215, 0.6873], ["O", 0.3125, 0.1416, 0.6398], ["O", 0.5034, 0.5997, 0.917], ["O", 0.563, 0.637, 0.8037], ["O", 0.1269, 0.1396, 0.6884], ["Hf", 0.6819, 0.5384, 0.9306], ["O", 0.66, 0.1679, 0.9127], ["O", 0.6704, 0.9157, 0.9122], ["Nb", 0.9026, 0.1886, 0.784], ["O", 0.9089, 0.1726, 0.8253], ["Nb", 0.1966, 0.0078, 0.6715], ["O", 0.6518, 0.3328, 0.964], ["O", 0.0074, 0.5011, 0.9621]]}, "definitions": "The barrier for holes is the channel's valence edge less the insulator's, and that for electrons is the insulator's conduction edge less the channel's. By our own rule, the glass's valence edge passes over one filled level for every 20 anions, which in oxides usually puts it 0.2 to 0.7 eV under the highest, and with nitrogen can put it further. Its conduction edge passes over up to as many empty levels that are spread over fewer than ten atoms.", "run_times": ["r²SCAN and HSE06 on the channel's crystal (8 atoms): 8 s on 16 vCPUs (Intel Xeon).", "melt, quench and vibrations of the glass with PET-MAD, 6 runs (102 atoms): 2,470 to 2,648 s each on 4 vCPUs (AMD EPYC).", "r²SCAN relaxation of the glass in the DFT code, 6 runs (102 atoms): 309 to 752 s each on 16 vCPUs (AMD EPYC, Intel Xeon).", "levels of the glass in the DFT code, once with HSE06 and twice with dielectric-dependent PBE0, 6 runs (102 atoms): 361 to 757 s each on 16 vCPUs (AMD EPYC, Intel Xeon).", "melt and quench of the insulator on the channel with PET-MAD, 10 runs (265 atoms): 871 to 1,780 s each on 16 vCPUs (AMD EPYC, Intel Xeon).", "r²SCAN relaxation of the stack in the DFT code, 10 runs (361 atoms): 284 to 570 s each on 16 vCPUs (Intel Xeon)."]}